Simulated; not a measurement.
{"formula": "CuAuGa2O4", "space_group": "P-6m2", "property": "spin–orbit splittings at the band edges", "method": {"name": "r²SCAN with spin–orbit coupling", "program": "dft", "known_error": "In our tests on 11 semiconductors with no atom heavier than tellurium, r²SCAN's split-off energies were typically 5% under the measured ones (in Carrier and Wei, arXiv:cond-mat/0403409), while its gaps are usually too narrow, and its spin splittings have had only one test against measurement (Sakano et al., arXiv:1205.3005)."}, "notes": ["The bands, and so the gap, were made self-consistent with spin–orbit coupling, with no atom moved.", "Coordinates of k are in the reciprocal axes of the conventional cell.", "The remaining notes are on the crystal's structure and ground state.", "r²SCAN binds monovalent Cu in oxides too weakly against divalent Cu and the metal, by about 0.1 eV for each Cu atom in our test against measurement. So it makes Cu₂O unstable against CuO and Cu, though the real one is stable.", "r²SCAN puts Cu's and Ag's filled d levels too high, so such a compound's gap is typically 0.8 to 1.5 eV too narrow, and can close."], "caution": "Some of these results are doubtful; see the notes after them.", "values": {"r²SCAN_gap_without_the_coupling_eV": 0.68, "r²SCAN_gap_with_the_coupling_eV": 0.59, "valence_top_at": "near k = (0.5, 0, 0.44)", "conduction_bottom_at": "Γ", "valence_spin_splitting_meV": 5, "valence_spin_splitting_coefficient_α_eV_Å": 0.07, "conduction_spin_splitting_meV": 0, "conduction_spin_splitting_coefficient_α_eV_Å": "under 0.05"}, "structure": {"cell": {"a": 2.986, "c": 11.879}, "sites": [["Cu", "1a", 0, 0, 0], ["Au", "1d", "1/3", "2/3", 0.5], ["Ga", "2i", "2/3", "1/3", 0.2402], ["O", "2g", 0, 0, 0.1556], ["O", "2h", "1/3", "2/3", 0.3236]], "relaxed_in": "r²SCAN", "starting_structure": "a calculated one from the Open Quantum Materials Database"}, "ground_state": {"method": "r²SCAN", "program": "dft", "energy_above_hull_meV_per_atom": 77, "magnetic_order": "none"}, "notes_on_the_results": {"notes": ["r²SCAN's gap with the coupling, 0.59 eV, is well under HSE06's with spin–orbit coupling, 1.38, which can make the spin splittings many times too large.", "Without the coupling, neither edge is a threefold level that lies clear of the other bands, so no split-off energy is given.", "Spins at the valence edge: the band's two branches lie 4.5 meV apart. The edge lies 0.033 Å⁻¹ from L, where time reversal makes them meet, and 1.2 meV higher than the band there. Near L they part by 2αk, with a linear coefficient α of 0.07 eV Å along [0 0 1] and next to nothing across it. The spins keep mostly to one axis, along [0 1 0]. Their component along it makes up 98% of their squared length, with each direction of k weighted by its splitting squared. The points that are equivalent to it, or nearly, have other axes, and over them all the share is 49%. Rashba's pattern makes up 64% of the spins' squared length, with the same weights.", "Spins at the conduction edge: the band's two branches lie within 1 meV of each other. Near Γ they have no splitting that is linear in k, or one with a coefficient under 0.05 eV Å."]}, "run_times": {"this_property": ["r²SCAN+SOC single point with band energies (8 atoms, 243 k-points, with a search for the band edges over many further k-points): 15 s on 16 vCPUs (AMD EPYC)."]}}